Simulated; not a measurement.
{"formula": "Na2WO4", "space_group": "Fd-3m", "property": "relaxed structure and ground state", "method": {"name": "RPBE", "program": "dft", "in_general": "The crystal is relaxed with density functional theory in a plane-wave PAW code, using RPBE, a GGA functional, with spin. DFT starts from a learned potential's guess (PET-MAD or PET-OMat) where that lies near the starting structure, and from the starting structure too where the guess goes far. A few collinear magnetic orders are tried wherever a moment survives, and the relaxation keeps the starting symmetry unless such an order lowers it. All this is at 0 K, for perfectly ordered crystals, without zero-point energy, spin–orbit coupling, a Hubbard U or long-range dispersion forces."}, "values": {"volume_Å3_per_atom": 14.94, "density_g_per_cm3": 4.67, "formation_energy_eV_per_atom": -2.08, "band_gap_eV": 4.98, "least_direct_gap_eV": 4.98, "magnetic_order": "none"}, "structure": {"origin_choice": 2, "cell": {"a": 9.422}, "sites": [["Na", "16c", 0, 0, 0], ["W", "8b", 0.375, 0.375, 0.375], ["O", "32e", 0.2644, 0.2644, 0.2644]], "relaxed_in": "RPBE", "starting_structure": "a measured one from the Crystallography Open Database", "before_relaxation": {"space_group": "Fd-3m", "origin_choice": 2, "cell": {"a": 9.13}, "sites": [["Na", "16c", 0, 0, 0], ["W", "8b", 0.375, 0.375, 0.375], ["O", "32e", 0.2622, 0.2622, 0.2622]]}}, "measured": ["Measured at 298 K: a = 9.130 Å (Fortes, Acta Crystallographica E, 2015; COD 2240656). The relaxed volume is 9.9% larger. In the measured cell, the relaxed fractional coordinates put every atom within 0.04 Å of its measured place."], "notes_on_the_results": {"notes": ["Relaxed Na₂WO₄: space group Fd-3m, 14 atoms in the primitive cell, 14.94 Å³ per atom, 4.67 g/cm³", "Neighbours: Na has 6 O at 2.50 Å [NaO₆ octahedron, angles 84 to 96°]. W has 4 O at 1.80 Å [WO₄ tetrahedron]. O has 1 W at 1.80 Å and 3 Na at 2.50 Å. The shortest Na–Na distance is 3.33 Å and Na–W 3.91 Å.", "Formation energy: −2.080 eV per atom, from bcc Na (space group Im-3m), bcc W (space group Im-3m) and O₂ molecules.", "Magnetism: no moments survive from a start with parallel spins.", "Band gap (RPBE): 4.98 eV, direct, at Γ."]}, "run_times": {"this_calculation": ["RPBE single point, 2 runs (14 atoms): 4 s (4×4×4 k-mesh, spin-polarised) and 4 s (6×6×6 k-mesh) on 4 vCPUs (AMD EPYC).", "RPBE relaxation (14 atoms, 4×4×4 k-mesh, 8 steps): 19 s on 4 vCPUs (Intel Xeon).", "RPBE single point with band energies, 2 runs (14 atoms, 4×4×4 k-mesh): 4 s (bands at 2 k-points) and 6 s (bands at 32 k-points) on 4 vCPUs.", "Together these used 2.5 vCPU-minutes."]}}